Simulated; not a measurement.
{"formula": "MnIrGe2", "space_group": "P2_1", "property": "relaxed structure and formation energy", "method": {"name": "r²SCAN", "program": "our DFT code", "known_error": "On magnetic metals in our tests, it missed measured formation enthalpies by 0.08 eV per atom and volumes by 2% on average. Its competing phases and elements may have used any of our builds. Put on one zero, their energies agreed within 0.13 meV per atom in nine of ten, but about one magnetic run in fifty ended in another state."}, "notes": ["A learned potential took the relaxation's first steps, and DFT finished it. No distortion of lower symmetry was looked for, except any that an order of spins or orbitals brings, so the crystal may be unstable against one.", "The values with spin–orbit coupling rest on a further run, with no atom moved and the spins started along c. All the others leave it out. In our tests on six compounds, our DFT code and VASP differed by 0.01 eV per atom on average in the coupling's effect on the formation energy.", "The hull is built from a list of measured and predicted phases of these elements, in the same method. Most of those were relaxed by a learned potential and then loosely by DFT, which in a few left the potential's cell as it was.", "In our tests the cohesive energies of 22 transition metals missed by 0.4 eV per atom on average, and a compound carries its elements' errors in proportion.", "The states at the Fermi level are averaged over about 0.1 eV.", "A label such as Ge1 counts that element's sites, in the structure's order.", "The formation energy is relative to antiferromagnetic δ-Mn (lower in r²SCAN than its usual form), fcc Ir and diamond Ge.", "Our list of phases has no other structure of this formula, so none was compared.", "r²SCAN can give a metal moments that are too large, or that the real one lacks, and can choose the wrong order."], "values": {"formation_energy_eV_per_atom": -0.144, "energy_above_hull_meV_per_atom": 172, "cohesive_energy_eV_per_atom": 4.67, "band_gap_eV": 0.0, "states_at_fermi_level_per_eV_per_atom": 0.43, "unenhanced_sommerfeld_coefficient_mJ_per_K2_per_mol_of_atoms": 1.01, "density_g_per_cm3": 11.16, "volume_Å3_per_atom": 14.6, "magnetic_order": "antiferromagnetic", "kind_of_order_is_decided_in_this_method": true, "net_moment_μB_per_formula_unit": 0.0, "formation_energy_with_spin_orbit_eV_per_atom": -0.131, "band_gap_with_spin_orbit_eV": 0.0, "states_at_fermi_level_with_spin_orbit_per_eV_per_atom": 0.42, "dimensions_of_bonding": 3, "is_polar": true, "nearest_neighbours_Å": {"Ir–Ge": 2.44, "Mn–Ge": 2.44}, "neighbours": {"Mn": "7 Ge at 2.44 to 2.81 Å, 4 Ir at 2.89 to 3.10 Å and 2 Mn at 2.98 Å", "Ir": "7 Ge at 2.44 to 2.91 Å, 4 Mn at 2.89 to 3.10 Å and 2 Ir at 3.01 Å", "Ge1": "3 Ir (1 at 2.44, 1 at 2.51 and 1 at 2.91 Å), 4 Mn at 2.44 to 2.81 Å and 6 Ge at 2.95 to 3.11 Å", "Ge2": "3 Mn (1 at 2.46, 1 at 2.61 and 1 at 2.77 Å), 4 Ir at 2.52 to 2.81 Å and 6 Ge at 2.95 to 3.11 Å"}, "lowest_mixture_of_other_formulas": [{"formula": "MnIrGe", "space_group": "Ima2", "share_of_atoms": 0.75, "formation_energy_eV_per_atom": -0.421, "structure_is_by_analogy": true}, {"formula": "Ge", "share_of_atoms": 0.25}], "energy_above_that_mixture_meV_per_atom": 172}, "structure": {"cell": {"a": 4.997, "b": 4.848, "c": 4.821, "beta": 90.7}, "sites": [["Mn", "2a", 0.1162, 0, 0.1345], ["Ir", "2a", 0.3676, 0.7651, 0.6233], ["Ge", "2a", 0.089, 0.474, 0.3261], ["Ge", "2a", 0.4005, 0.2945, 0.8437]], "relaxed_in": "r²SCAN", "before_relaxation": {"source": "a calculated one from the Alexandria database", "space_group": "P2_1", "cell": {"a": 4.884, "b": 4.853, "c": 4.894, "beta": 90.26}, "sites": [["Mn", "2a", 0.1138, 0, 0.131], ["Ir", "2a", 0.3746, 0.7607, 0.6347], ["Ge", "2a", 0.0916, 0.4755, 0.3237], ["Ge", "2a", 0.4055, 0.2906, 0.8459]]}}, "run_times": {"relaxation_and_ground_state": ["The learned potential PET-OMat, first guess at the structure, which DFT may not use (8 atoms): 11 s on 4 vCPUs (AMD EPYC).", "Our DFT code, r²SCAN single point, 9 runs (8 atoms): from 11 s (250 k-points, light settings) to 38 s (288 k-points, spin-polarised, light settings) on 4 vCPUs (Intel Xeon), summing to 3.5 min.", "Our DFT code, r²SCAN single point, 13 runs (spin-polarised): from 9 s to 50 s (both of those: 16 atoms, 144 k-points, light settings) on 16 vCPUs, summing to 5.7 min.", "Our DFT code, r²SCAN relaxation, 4 runs (spin-polarised): from 11 s (16 atoms, 168 k-points, 2 steps) to 76 s (16 atoms, 160 k-points, 8 steps) on 16 vCPUs, summing to 2.9 min.", "Our DFT code, r²SCAN single point with band energies (16 atoms, 360 k-points, bands at 289 k-points, spin-polarised): 2.0 min on 16 vCPUs (Intel Xeon).", "Our DFT code, r²SCAN single point with density of states (16 atoms, 72 k-points, 576-point k-mesh for the density of states, spin-polarised): 63 s on 16 vCPUs (Intel Xeon).", "Our DFT code, r²SCAN+SOC single point with density of states (16 atoms, 72 k-points, 576-point k-mesh for the density of states): 52 s on 16 vCPUs (AMD EPYC).", "Together these used 3.6 vCPU-hours."]}}